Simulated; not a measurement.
{"material": "amorphous Mg₆₁Ta₃₂Ni₇", "family": "amorphous metals", "design": {"base": "Mg", "second": "Ni", "second_percent": 7, "third": "Ta", "third_percent": 32, "fourth": null, "fourth_percent": 0}, "nominal_atomic_percent": {"Mg": 61.0, "Ni": 7.0, "Ta": 32.0}, "method": "One cell of this glass, which learned potentials quenched from the melt and DFT then relaxed. One cell's values scatter about the glass's. So fast a quench leaves more disorder than a real glass has, and the composition may really crystallise or unmix. VASP then calculated the cells in r²SCAN at one k-point, without spin. A cell counts as relaxed if no force is over 0.15 eV/Å. For the moduli, our DFT code relaxed the atoms of this cell further, to a tolerance of 0.01 eV/Å, in r²SCAN at one k-point, at VASP's volume and with spin treated as in VASP. No atom moved by more than 0.03 Å. Our DFT code then relaxed the atoms again under each of six strains, at ±1%. A cell gives no moduli if an atom then moves by over 0.15 Å. One k-point is coarse for a metal, so a finer mesh could move the moduli either way. The moduli are Voigt's averages, an upper bound. Neighbours are counted within the mean of their solid-angle shells, and their means are over the atoms. The mean bond length averages each kind of bond's median. The formation energy is from the elements' crystals and molecules, whose runs had their own cutoff and k-meshes, with no correction.", "check_against_measurements": {"summary": "Against measurements on amorphous metals, this method's mean error, and its root-mean-square error in a change, were: density 3% high and 9% (31 cases); Young's modulus 9% low and 17% (58 cases, and 2 with no value). Over amorphous materials of all sorts, they were 1% high and 2% for 50 bond lengths, and 1% high and 13% for 53 coordination numbers. No formation energy or thermal conductivity was compared. Magnetisations were compared almost only for alloys rich in Fe, Co and Ni. The spins start parallel, so a dilute alloy can keep a moment here and really be no ferromagnet, as Co₄₅Y₅₅ did, with 0.12 T. Moduli for which DFT relaxed the atoms under strain, as here, weren't compared with measurements. In those that were, a learned potential proposed how the atoms shift, which relaxes them less fully, and so gives stiffer values. So this record's method is probably further below measured moduli, on average, than that comparison shows.", "properties": {"density": {"bar": "missed, with an error in a change of 9%, against a bar of 5.5% and 80% for predicting no change", "least_change_taken_as_resolved": "10%"}, "Young's modulus": {"bar": "unchecked", "least_change_taken_as_resolved": "22%"}}}, "caution": "Some of these results are doubtful; see the notes after them.", "atoms_in_the_cell": {"Mg": 61, "Ni": 7, "Ta": 32}, "density_g_per_cm3": 6.294, "youngs_modulus_gpa": 65.671, "mean_coordination": 12.26, "mean_bond_length_angstrom": 3.066, "formation_energy_ev_per_atom": 0.152, "bulk_modulus_gpa": 59.18, "shear_modulus_gpa": 24.969, "failures": [], "structure_from_the_learned_potential": {"cubic_cell_side_angstrom": 12.717, "positions_angstrom": {"Mg": [[3.375, 1.023, 11.905], [4.449, 7.393, 4.811], [4.141, 11.145, 1.003], [5.949, 1.105, 1.141], [7.279, 6.613, 0.717], [0.636, 2.004, 0.688], [8.388, 4.086, 2.202], [3.707, 9.823, 6.155], [7.542, 12.527, 8.829], [5.226, 4.138, 0.906], [5.781, 2.86, 10.861], [5.675, 4.964, 6.019], [10.337, 11.623, 2.503], [1.764, 6.96, 3.446], [0.75, 3.991, 3.812], [6.873, 2.688, 7.206], [7.139, 5.406, 8.88], [4.417, 1.113, 8.847], [2.296, 4.826, 6.301], [3.906, 2.286, 5.862], [6.265, 2.639, 3.885], [2.755, 3.761, 11.124], [5.719, 11.98, 11.222], [0.896, 10.537, 5.06], [7.561, 7.17, 5.697], [0.552, 11.894, 2.359], [7.711, 9.302, 8.962], [5.048, 6.22, 11.143], [6.162, 0.156, 6.199], [4.963, 10.783, 8.631], [7.774, 11.375, 0.865], [9.1, 1.399, 1.669], [2.093, 4.728, 1.144], [11.21, 3.927, 1.429], [3.178, 1.859, 2.326], [3.074, 9.565, 3.183], [4.127, 12.254, 4.037], [5.344, 7.768, 7.809], [3.755, 4.558, 3.631], [9.401, 8.702, 0.838], [1.295, 0.994, 4.781], [9.516, 6.749, 2.994], [8.2, 4.295, 11.964], [7.382, 12.199, 3.635], [8.164, 1.063, 11.731], [6.486, 9.144, 12.076], [9.241, 10.823, 11.101], [6.83, 10.075, 6.068], [8.639, 7.28, 10.946], [9.307, 9.655, 4.422], [3.698, 9.414, 11.2], [8.635, 2.945, 9.495], [6.49, 9.073, 2.748], [2.893, 7.056, 9.08], [12.016, 9.011, 3.085], [4.074, 7.331, 1.225], [6.388, 5.861, 3.306], [4.173, 4.222, 8.545], [2.693, 12.367, 6.893], [1.555, 7.723, 6.384], [12.336, 6.513, 1.603]], "Ni": [[10.073, 5.875, 0.098], [8.222, 4.542, 4.758], [12.148, 6.575, 4.472], [2.695, 9.559, 8.561], [9.95, 6.501, 5.553], [9.135, 9.019, 6.842], [8.791, 11.981, 5.817]], "Ta": [[11.677, 7.512, 11.746], [12.054, 11.358, 10.194], [1.357, 11.64, 12.241], [10.791, 2.716, 11.582], [2.106, 11.857, 9.6], [10.27, 11.1, 7.776], [11.826, 10.195, 0.123], [1.602, 2.304, 8.007], [10.687, 4.404, 4.288], [9.187, 1.936, 4.727], [10.322, 0.62, 9.847], [9.594, 6.878, 7.997], [1.044, 4.718, 9.016], [9.446, 4.149, 6.922], [12.499, 0.289, 7.801], [11.236, 12.381, 5.266], [0.358, 10.129, 7.848], [12.646, 4.7, 11.613], [0.51, 1.38, 10.534], [12.643, 7.185, 8.867], [9.617, 1.236, 7.28], [1.711, 6.746, 11.718], [11.513, 2.968, 8.758], [0.99, 9.199, 10.6], [11.856, 2.486, 5.979], [10.631, 5.372, 9.967], [12.025, 5.35, 6.805], [11.231, 0.124, 12.572], [1.45, 8.956, 0.672], [11.496, 1.671, 3.305], [10.759, 8.904, 9.441], [11.479, 8.377, 6.307]]}}, "structure_relaxed_by_dft": {"cubic_cell_side_angstrom": 12.656, "positions_angstrom": {"Mg": [[3.35, 1.03, 11.749], [4.458, 7.438, 4.766], [4.044, 11.116, 0.983], [5.896, 1.113, 1.115], [7.27, 6.614, 0.72], [0.694, 2.005, 0.675], [8.416, 4.125, 2.202], [3.599, 9.775, 6.167], [7.548, 12.396, 8.766], [5.254, 4.143, 0.873], [5.748, 2.884, 10.776], [5.592, 4.945, 5.944], [10.277, 11.526, 2.454], [1.786, 6.931, 3.433], [0.828, 3.892, 3.662], [6.894, 2.668, 7.054], [7.084, 5.378, 8.769], [4.443, 1.08, 8.778], [2.225, 4.718, 6.19], [3.886, 2.252, 5.776], [6.261, 2.633, 3.814], [2.742, 3.751, 11.023], [5.69, 11.918, 11.159], [0.731, 10.498, 5.058], [7.513, 7.081, 5.782], [0.535, 11.818, 2.324], [7.641, 9.189, 8.92], [5.075, 6.202, 11.097], [6.107, 0.08, 6.235], [4.917, 10.704, 8.607], [7.682, 11.332, 0.9], [9.018, 1.41, 1.696], [2.183, 4.686, 1.113], [11.192, 3.886, 1.424], [3.196, 1.858, 2.351], [2.968, 9.587, 3.208], [4.235, 12.164, 4.003], [5.242, 7.724, 7.784], [3.794, 4.58, 3.57], [9.293, 8.718, 0.853], [1.283, 0.941, 4.748], [9.522, 6.726, 2.943], [8.125, 4.302, 11.894], [7.465, 12.184, 3.683], [8.091, 1.07, 11.658], [6.478, 9.112, 11.976], [9.148, 10.794, 11.094], [6.69, 9.939, 5.98], [8.608, 7.245, 10.91], [9.232, 9.571, 4.401], [3.676, 9.337, 11.161], [8.589, 2.94, 9.415], [6.419, 9.119, 2.735], [2.872, 6.958, 9.104], [11.939, 8.939, 2.997], [4.064, 7.339, 1.243], [6.402, 5.922, 3.292], [4.136, 4.193, 8.44], [2.665, 12.298, 6.852], [1.563, 7.658, 6.386], [12.33, 6.414, 1.619]], "Ni": [[10.028, 5.863, 0.153], [8.11, 4.53, 4.754], [12.106, 6.608, 4.437], [2.678, 9.44, 8.575], [9.898, 6.513, 5.476], [9.072, 8.961, 6.843], [8.652, 11.801, 5.929]], "Ta": [[11.662, 7.464, 11.726], [11.987, 11.319, 10.147], [1.316, 11.617, 12.165], [10.675, 2.719, 11.56], [2.079, 11.788, 9.538], [10.257, 11.033, 7.716], [11.696, 10.156, 0.101], [1.665, 2.259, 7.999], [10.718, 4.388, 4.266], [9.194, 2.045, 4.709], [10.281, 0.615, 9.801], [9.62, 6.764, 7.986], [1.012, 4.659, 8.933], [9.435, 4.098, 6.84], [12.438, 0.309, 7.8], [11.079, 12.441, 5.243], [0.358, 10.061, 7.862], [12.591, 4.635, 11.527], [0.468, 1.38, 10.486], [12.587, 7.13, 8.896], [9.617, 1.21, 7.246], [1.751, 6.731, 11.745], [11.435, 2.961, 8.721], [0.978, 9.175, 10.589], [11.949, 2.563, 5.979], [10.554, 5.303, 9.993], [12.012, 5.389, 6.74], [11.213, 0.185, 12.55], [1.387, 8.924, 0.698], [11.489, 1.686, 3.265], [10.7, 8.894, 9.421], [11.406, 8.308, 6.313]]}}, "notes_on_the_results": {"known_limit": "A later test found that the cells of amorphous Mg₆₁Ta₃₂Ni₇ have partly unmixed. On average, Mg is 90% of the atoms in a cell's richer half and 37% in the other, where a random mix would give about 69% and 53%. The means over the cells may therefore depend on their size, and needn't be a uniform film's."}, "run_times": ["tight r²SCAN relaxation in our DFT code, 6 runs (100 atoms): 59 to 114 s each on 16 vCPUs (AMD EPYC, Intel Xeon).", "r²SCAN relaxations in our DFT code at a strain of each sign, 32 runs (100 atoms): 100 to 303 s each on 16 vCPUs (AMD EPYC, Intel Xeon)."]}